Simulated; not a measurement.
{"material": "amorphous Al₄₅Si₂₅Ge₁₉La₁₁ oxide", "family": "silicate glasses and oxynitrides", "design": {"base": "Al", "second": "Si", "second_percent": 25, "third": "La", "third_percent": 11, "fourth": "Ge", "fourth_percent": 19, "nitrogen": 0}, "nominal_atomic_percent": {"Al": 16.54, "Ge": 6.99, "La": 4.04, "O": 63.24, "Si": 9.19}, "method": "One cell of this glass, which learned potentials quenched from the melt and DFT then relaxed. One cell's values scatter about the glass's. Springs kept the hot anions from pairing. So fast a quench leaves more disorder than a real glass has, and the composition may really crystallise or unmix. VASP then calculated the cells in r²SCAN+rVV10 at one k-point, without spin. A cell counts as relaxed if no force is over 0.15 eV/Å. A learned potential proposes how the ions follow a strain or a field, and directions in which it slides are pinned. That can leave one cell's modulus a fifth too high. The moduli are Voigt's averages, an upper bound. Neighbours are counted within 1.32 times the cation's usual distance to its three nearest anions, and their means are over the cations. The mean bond length averages each kind of bond's median. The formation energy is from the elements' crystals and molecules, whose runs had their own cutoff and k-meshes, with no correction. The electrons' responses are plain r²SCAN's. The spectrum is of independent electrons on a finer mesh, with the empty bands raised by HSE06's shift. Tauc's line is fitted where α is 30,000 to 200,000 per cm, and no gap is given where it ends well below the cells' lowest transitions. The index is at 633 nm, from ε∞ in a finite field, with that spectrum's dispersion.", "check_against_measurements": {"summary": "Against measurements on dense films and bulk glasses of oxides and oxynitrides, this method's mean error, and its root-mean-square error in a change, were: density 1% low and 5% (45 cases); Young's modulus 18% low and 21% (29 cases); index 1% high and 3% (34 cases); dielectric constant κ 3% low and 37% (76 cases); Tauc gap 13% low and 23% (31 cases, and 1 with no value). Over amorphous materials of all sorts, they were 1% high and 2% for 50 bond lengths, and 1% high and 13% for 53 coordination numbers. No formation energy or thermal conductivity was compared.", "properties": {"density": {"bar": "met", "least_change_taken_as_resolved": "12%"}, "Young's modulus": {"bar": "missed, with an error in a change of 21% (23% among films), against a bar of 11% and 64% for predicting no change", "least_change_taken_as_resolved": "26%"}, "refractive index": {"bar": "missed, with an error in a change of 4.1% among films, against a bar of 3.5% and 19% for predicting no change", "least_change_taken_as_resolved": "7%"}, "dielectric constant κ": {"bar": "missed, with an error in a change of 37% (45% among films), against a bar of 15% and 90% for predicting no change", "least_change_taken_as_resolved": "45%"}, "Tauc gap": {"bar": "missed, with an error in a change of 23%, against a bar of 9% and 39% for predicting no change", "least_change_taken_as_resolved": "26%"}, "mean bond length": {"bar": "missed, with an error in a change of 2.7% among films, against a bar of 2% and 22% for predicting no change", "least_change_taken_as_resolved": "4%"}, "mean coordination number": {"bar": "missed, with an error in a change of 13% (15% among films), against a bar of 10% and 69% for predicting no change", "least_change_taken_as_resolved": "17%"}}}, "atoms_in_the_cell": {"Al": 16, "Ge": 7, "La": 4, "O": 62, "Si": 9}, "density_g_per_cm3": 3.565, "youngs_modulus_gpa": 94.944, "mean_coordination": 4.611, "mean_bond_length_angstrom": 1.904, "formation_energy_ev_per_atom": -2.876, "bulk_modulus_gpa": 67.475, "shear_modulus_gpa": 37.513, "failures": [], "structure_from_the_learned_potential": {"cubic_cell_side_angstrom": 10.885, "positions_angstrom": {"Al": [[7.508, 2.967, 6.462], [2.649, 3.193, 10.728], [10.24, 5.57, 8.821], [0.697, 10.445, 7.218], [10.81, 7.473, 6.536], [1.269, 5.122, 7.09], [2.823, 5.35, 2.068], [2.721, 9.415, 0.28], [9.269, 0.184, 9.167], [1.068, 0.72, 0.069], [5.499, 4.888, 6.343], [7.705, 3.682, 9.763], [3.421, 10.824, 8.582], [2.526, 6.365, 9.831], [5.112, 6.853, 8.9], [2.891, 8.109, 6.992]], "Ge": [[4.273, 6.93, 4.399], [3.549, 2.633, 6.996], [6.534, 9.516, 8.831], [1.114, 4.605, 3.881], [8.018, 10.676, 6.386], [5.207, 10.414, 1.753], [0.209, 8.532, 9.607]], "La": [[8.772, 5.494, 4.398], [4.927, 3.147, 3.811], [10.22, 3.872, 1.098], [7.972, 6.744, 0.316]], "O": [[0.884, 1.183, 7.867], [0.95, 5.568, 2.435], [6.937, 4.401, 5.399], [1.602, 6.965, 6.566], [4.387, 5.299, 5.041], [9.158, 4.779, 9.993], [0.626, 2.313, 5.456], [8.481, 9.951, 4.889], [0.125, 8.782, 7.823], [1.127, 2.48, 10.042], [10.496, 3.608, 3.485], [4.3, 6.086, 10.344], [10.003, 7.246, 9.926], [2.645, 3.95, 3.352], [1.154, 5.839, 8.863], [2.404, 10.735, 10.035], [10.146, 7.89, 4.956], [4.084, 0.569, 2.713], [4.547, 4.677, 1.706], [2.681, 4.109, 7.194], [3.896, 8.12, 5.584], [9.696, 1.866, 9.325], [0.507, 5.06, 5.412], [4.312, 9.259, 0.85], [10.123, 9.779, 2.841], [1.668, 1.153, 3.475], [3.317, 6.821, 2.955], [7.015, 9.46, 7.136], [8.285, 7.959, 3.211], [8.279, 0.475, 1.792], [6.039, 7.204, 4.158], [5.98, 0.727, 0.761], [2.437, 1.9, 1.072], [6.453, 7.863, 9.44], [6.69, 2.474, 2.647], [3.593, 1.634, 8.359], [2.2, 4.909, 0.314], [9.676, 1.244, 3.818], [4.927, 10.084, 8.918], [8.8, 5.295, 2.087], [5.11, 3.133, 6.385], [9.5, 10.802, 7.399], [7.916, 2.613, 0.29], [1.839, 10.377, 1.49], [0.027, 3.875, 7.987], [3.458, 7.382, 8.515], [7.822, 10.309, 9.696], [0.971, 10.598, 5.509], [4.3, 3.422, 10.294], [10.692, 1.194, 1.304], [7.221, 1.273, 6.09], [9.072, 3.218, 5.599], [5.678, 5.839, 7.693], [6.157, 9.66, 3.003], [3.108, 1.612, 5.57], [10.687, 10.232, 10.064], [6.342, 7.478, 1.542], [9.857, 6.218, 7.239], [6.532, 4.834, 10.586], [7.468, 3.328, 8.13], [1.752, 8.043, 10.48], [2.451, 9.793, 7.503]], "Si": [[4.967, 4.7, 0.127], [0.183, 2.406, 8.637], [9.757, 0.433, 2.412], [7.207, 1.637, 1.374], [6.635, 8.104, 2.959], [10.127, 2.509, 4.67], [1.638, 1.098, 5.082], [9.348, 8.946, 4.014], [2.553, 0.766, 2.23]]}}, "structure_relaxed_by_dft": {"cubic_cell_side_angstrom": 10.848, "positions_angstrom": {"Al": [[7.44, 2.948, 6.433], [2.648, 3.179, 10.673], [10.183, 5.563, 8.775], [0.675, 10.411, 7.189], [10.778, 7.443, 6.499], [1.292, 5.108, 7.075], [2.822, 5.342, 2.055], [2.703, 9.375, 0.295], [9.238, 0.202, 9.136], [1.058, 0.718, 0.061], [5.46, 4.884, 6.319], [7.691, 3.657, 9.728], [3.403, 10.775, 8.557], [2.513, 6.35, 9.807], [5.096, 6.844, 8.881], [2.885, 8.095, 6.969]], "Ge": [[4.255, 6.924, 4.381], [3.554, 2.611, 6.994], [6.518, 9.477, 8.81], [1.111, 4.61, 3.869], [7.997, 10.622, 6.358], [5.19, 10.374, 1.762], [0.205, 8.502, 9.572]], "La": [[8.718, 5.486, 4.409], [4.901, 3.109, 3.787], [10.23, 3.871, 1.089], [7.954, 6.705, 0.349]], "O": [[0.899, 1.179, 7.837], [0.953, 5.583, 2.426], [6.89, 4.395, 5.371], [1.607, 6.939, 6.55], [4.332, 5.292, 5.034], [9.138, 4.75, 9.958], [0.606, 2.298, 5.46], [8.461, 9.901, 4.858], [0.12, 8.747, 7.792], [1.124, 2.48, 10.0], [10.466, 3.606, 3.483], [4.289, 6.069, 10.316], [9.947, 7.222, 9.887], [2.631, 3.935, 3.322], [1.136, 5.833, 8.837], [2.385, 10.685, 10.003], [10.142, 7.852, 4.914], [4.075, 0.586, 2.717], [4.542, 4.653, 1.707], [2.703, 4.096, 7.216], [3.874, 8.134, 5.55], [9.662, 1.881, 9.277], [0.517, 5.046, 5.411], [4.292, 9.217, 0.862], [10.127, 9.747, 2.82], [1.661, 1.184, 3.468], [3.326, 6.821, 2.919], [7.012, 9.391, 7.115], [8.27, 7.933, 3.18], [8.247, 0.434, 1.771], [6.037, 7.17, 4.168], [5.949, 0.709, 0.736], [2.432, 1.903, 1.061], [6.452, 7.827, 9.431], [6.666, 2.435, 2.636], [3.615, 1.62, 8.364], [2.193, 4.891, 0.307], [9.63, 1.246, 3.796], [4.892, 9.998, 8.878], [8.777, 5.258, 2.087], [5.109, 3.118, 6.362], [9.485, 10.769, 7.369], [7.894, 2.582, 0.278], [1.826, 10.349, 1.495], [0.034, 3.877, 7.936], [3.441, 7.358, 8.488], [7.779, 10.323, 9.661], [0.949, 10.547, 5.477], [4.296, 3.412, 10.248], [10.655, 1.206, 1.292], [7.18, 1.249, 6.07], [9.009, 3.205, 5.581], [5.66, 5.84, 7.662], [6.133, 9.634, 3.03], [3.094, 1.597, 5.57], [10.644, 10.205, 10.034], [6.303, 7.459, 1.545], [9.788, 6.217, 7.199], [6.527, 4.813, 10.549], [7.431, 3.322, 8.097], [1.738, 8.007, 10.462], [2.431, 9.766, 7.47]], "Si": [[4.964, 4.684, 0.128], [0.188, 2.411, 8.591], [9.726, 0.431, 2.395], [7.182, 1.608, 1.353], [6.617, 8.078, 2.963], [10.079, 2.505, 4.659], [1.624, 1.089, 5.074], [9.342, 8.908, 3.983], [2.543, 0.778, 2.228]]}}, "run_times": ["melt and quench on the learned potential PET-MAD-S 1.6 (with VASP's single points, to correct its pressure), 6 runs (98 to 103 atoms): 5,322 to 7,241 s each on 4 vCPUs (AMD EPYC).", "r²SCAN+rVV10 relaxation in VASP, 6 runs (98 to 103 atoms): 475 to 1,817 s each on 16 vCPUs (AMD EPYC, Intel Xeon).", "r²SCAN response to a field in VASP, 4 runs (98 to 103 atoms): 1,982 to 2,247 s each on 16 vCPUs (AMD EPYC, Intel Xeon).", "r²SCAN+rVV10 force constants in VASP, 4 runs (98 to 103 atoms): 1,220 to 1,776 s each on 16 vCPUs (AMD EPYC, Intel Xeon).", "r²SCAN+rVV10 elastic constants in VASP, with no result: 2,482 s on 16 vCPUs (AMD EPYC).", "HSE06 levels in VASP, 4 runs (98 to 103 atoms): 192 to 318 s each on 16 vCPUs (AMD EPYC, Intel Xeon).", "r²SCAN optical spectrum in VASP, 4 runs (98 to 103 atoms): 532 to 1,139 s each on 16 vCPUs (AMD EPYC).", "r²SCAN+rVV10 elastic constants in VASP, 5 runs (98 to 103 atoms): 1,840 to 2,942 s each on 16 vCPUs (AMD EPYC, Intel Xeon)."]}